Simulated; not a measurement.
{"formula": "Y5IrS4", "space_group": "I4/mmm", "property": "Mössbauer parameters", "of": {"nucleus": "193Ir"}, "method": {"name": "r²SCAN", "program": "dft", "known_error": "These runs use's own PAW data, which differ from the ground state's."}, "notes": ["Spin–orbit coupling is left out, which can move the gradients at and beside Ir. In our tests it moved some heavy elements' by next to nothing, and Bi's in Bi₂Se₃ by over half."], "values": {"sites": {"Ir": {"isomer_shift_mm_per_s": 3.25, "quadrupole_splitting_mm_per_s": 2.08, "Vzz_1e21_V_per_m2": 13.5, "asymmetry": 0, "Vzz_axis": "along c (towards a neighbouring Y)"}}}, "structure": {"cell": {"a": 3.939, "c": 28.127}, "sites": [["Y", "2a", 0, 0, 0], ["Y", "4e", 0, 0, 0.2039], ["Y", "4e", 0, 0, 0.4032], ["Ir", "2b", 0, 0, 0.5], ["S", "4e", 0, 0, 0.1049], ["S", "4e", 0, 0, 0.3027]], "relaxed_in": "r²SCAN", "starting_structure": "a calculated one from the Alexandria database"}, "ground_state": {"method": "r²SCAN", "program": "dft", "energy_above_hull_meV_per_atom": 44, "magnetic_order": "none"}, "notes_on_the_results": {"notes": ["The parameters are for atoms at rest. Velocities are for the γ ray of 73 keV. The splitting has the sign of eQVzz, for the ground level's tabulated quadrupole moment Q of +751 mb (Stone, IAEA, INDC(NDS)-0833, 2021).", "At Ir, a coarser mesh of k-points changes the quadrupole splitting by 0.20 mm/s.", "By Löwdin's projections in the DFT code, Ir's d orbitals hold 8.25 electrons, and dxy + dx²−y² − (dxz + dyz)/2 − dz² is +0.08, with z along the axis of Vzz. These counts move charge from anions to cations, so they compare only between sites with like neighbours, and to about 0.03 electron. A positive imbalance makes Vzz more positive, but uneven p orbitals, which aren't counted, often outweigh it.", "The isomer shift is against Ir metal, from the density at the nucleus by a straight line that is fitted to the measured shifts of 7 sites. So few sites make the known error itself unsure, and five of them are complex ions, which we calculated in salts of our own choice."]}, "run_times": {"this_property": ["r²SCAN single point with electric field gradients (10 atoms, 2,048 k-points): 1.7 min on 4 vCPUs (Intel Xeon).", "r²SCAN single point with electric field gradients on a coarser k-mesh as a check (10 atoms, 1,024 k-points): 29 s on 4 vCPUs (Intel Xeon).", "r²SCAN single point (10 atoms, 400 k-points): 20 s on 4 vCPUs (AMD EPYC).", "Together these used 9.9 vCPU-minutes."]}}